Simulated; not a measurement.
{"formula": "Mn3Al4", "space_group": "C2/m", "property": "magnetocrystalline anisotropy and orbital moments", "method": {"name": "r²SCAN with spin–orbit coupling, in the projected form, by second variation, summed by tetrahedra, without the spins' canting", "program": "dft", "known_error": "On 20 ferromagnetic metals in our tests, given their measured structures and orders, it had the measured easy direction for 16 and the anisotropy constant within a factor of two for 10, but another order can reverse its sign. r²SCAN has no unique form for spins that can tilt. On 60 random magnets with small cells, in the DFT code but with smearing, older PAW data and coarser k-meshes, the spin–orbit part in its multicollinear form, which we trust less, differed from the projected form's by a median of 21%, and had the other sign for 6."}, "notes": ["These values belong to the calculated collinear order, which may well not be the real one, and another order would have others.", "The remaining notes are on the crystal's structure and ground state.", "The crystal's structure is within 0.1 Å of space group Immm.", "r²SCAN can give a metal moments that are too large, or that the real one lacks, and can choose the wrong order.", "r²SCAN's large moments on Mn made several metals' volumes over 5% too large in our tests."], "caution": "Some of these results are doubtful; see the notes after them.", "values": {"anisotropy_constant_MJ_per_m3": 0.31, "anisotropy_energy_meV_per_magnetic_atom": 0.064, "easy_axis": "b", "hard_axis": "[−0.21 0 1]", "direction_is_clear_of_the_k_point_error": true, "orbital_moments_μB": {"spins along b": {"Mn1": 0.019, "Mn2": 0.012}, "spins along [0.18 0 1]": {"Mn1": 0.018, "Mn2": 0.01}}}, "structure": {"cell": {"a": 19.5, "b": 2.846, "c": 3.699, "beta": 100.58}, "sites": [["Mn", "2a", 0, 0, 0], ["Mn", "4i", 0.2849, 0, 0.2921], ["Al", "4i", 0.1453, 0, 0.1397], ["Al", "4i", 0.4305, 0, 0.4341]], "relaxed_in": "r²SCAN", "starting_structure": "a calculated one from the Alexandria database"}, "ground_state": {"method": "r²SCAN", "program": "dft", "energy_above_hull_meV_per_atom": 121, "magnetic_order": "antiferromagnetic", "kind_of_order_is_decided_in_this_method": false}, "notes_on_the_results": {"notes": ["In the calculated order, spins are opposed in all of the Mn2–Mn2 pairs at 2.65 Å and in none at 2.73 Å. An element's sites are numbered as they come in the structure. The real crystal's pattern can be another.", "Spin–orbit coupling is added to the collinear state by second variation. In r²SCAN the spin moments within atomic spheres are Mn1 ±2.99, Mn2 ±3.39 μB.", "The easiest direction is b. Spins along [0.18 0 1] cost 0.064 meV per magnetic atom more, and along [−0.21 0 1], the hardest, 0.148. The barrier between the first two is K = 0.306 MJ/m³, to within about 0.005 from the k-points and how they are summed.", "In meV per magnetic atom, the energy along [0.18 0 1] less that along b is made of +0.012 from spin–orbit coupling in second variation with smearing, +0.002 from removing the smearing and +0.050 from the dipolar fields between the atoms (without a sample's shape). Half the change in each element's spin–orbit energy is Mn +0.011, Al +0.001. That splits what two elements cause together equally between them, and would add up to the first part if second order were exact.", "Orbital moments are means over a site's atoms, projected on orthogonalised (Löwdin) atomic orbitals, in second variation, and positive where parallel to the atom's spin.", "The dipolar part is summed over the spin density of the run without spin–orbit coupling. It leaves out each atom's field on itself, taking an atom to be all the points that lie nearest to it. With touching spheres as the atoms, it would be +0.048 meV per magnetic atom, in place of +0.050.", "In its projected form, r²SCAN sees the spin density only along the direction that is being tested, so a tilt of the spins away from that direction has no exchange field. Symmetry lets the spins cant when they lie along some of these directions. The projected form leaves out the energy of that canting, which can exceed the whole anisotropy, and reverse its sign.", "The finest k-mesh has 1,800 points. The directions' energies are summed on it by tetrahedra, which have no smearing but converge more slowly with the k-mesh. The density, the spin and orbital moments and the elements' shares have a Gaussian smearing of 0.1 eV. The PAW data and the cutoff, of 528 eV, are the defaults of the DFT code.", "The anisotropy is for 0 K, and includes the dipolar energy. We haven't tested the orbital moments against measurements. The anisotropy belongs to the distorted crystal, and can be quite different in space group I4/mmm, with which the relaxation began.", "The remaining notes are on the crystal's structure and ground state.", "The crystal's relaxation began in space group I4/mmm with 7 atoms in the primitive cell, and didn't keep that symmetry.", "The magnetic order is undecided, since the lowest states are too close to rank with confidence."]}, "run_times": {"this_property": ["r²SCAN single point (14 atoms, 225 k-points, spin-polarised): 41 s on 4 vCPUs (Intel Xeon).", "NumPy and SciPy, dipolar sum over the spin density: 10 s on 4 vCPUs (Intel Xeon).", "r²SCAN single point with force-theorem magnetic anisotropy, continued from the converged state (14 atoms, 225 k-points, 1,800-point k-mesh for the non-self-consistent bands, spin-polarised): 14 min on 4 vCPUs (Intel Xeon).", "Together these used 60 vCPU-minutes."]}}